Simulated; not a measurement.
{"step": "Si–H + H on an anion → bare Si + H₂, in a cell of charge +1", "site": "a dangling bond on Si, backed by three C", "place": "0.8 Å into the 4H-SiC from interface 1, 4H-SiC(11-20) under SiO₂", "stack": "SiO₂ on 4H-SiC(11-20)", "series": ["H that takes the H off one passivated site (at H162, a dangling bond on Si, backed by three C) in a stack of SiO₂ on 4H-SiC(11-20), by that H", "the step X–H + H on an anion → bare X + H₂, in a cell of charge +1 (X is the site's own atom), at the dangling bonds in a stack of SiO₂ on 4H-SiC(11-20)"], "model": "The clean cell has 247 atoms and is 10.7 × 10.1 Å in the plane. It repeats 15 Å of 4H-SiC and 11 Å of amorphous SiO₂, with no vacuum. In the plane the 4H-SiC has r²SCAN's lattice constant (a = 3.078 Å). The film is one small, fully bonded network of about 2.2 g/cm³, which stands in for the glass. Interface 1 has seven Si–O, four C–Si and three C–O bonds to the film. Interface 2 has seven Si–O, five C–Si and two C–O bonds to the film. The cell is one of 48 networks that were annealed by switching bonds under a model of springs, with four H atoms on chosen sorts of site. The learned potential PET-MAD relaxed the lowest, and r²SCAN chose among eight for a low energy, a clean gap, a small field in the channel and a usual density. The cell was aged until 47 anneals and pushes with PET-MAD proposed nothing that r²SCAN put 0.01 eV lower. r²SCAN then relaxed its atoms and its period. A real interface has many local structures, and this is only one.", "method": "Plane-wave PAW DFT in our DFT code, with waves that fade out about a cutoff of 510 eV and end at 561, the one k-point (¼, ¼, ¼) and 0.01 eV of Gaussian smearing. A model of springs sketched routes for this step, with its possible partners and the sides from which they meet. A learned potential followed those, and proposed 4 routes. The meta-GGA r²SCAN took a single point at each one's top, and relaxed the ends of the lowest 3, with all atoms free in a fixed lattice. It ran a climbing-image nudged elastic band of five inner images on 3 of them, and the one with about the lowest top is given, with a preference for the named bonds and for low ends. The screened hybrid HSE06 then relaxed that route's ends and band again. The values in the double range-separated hybrid HISS are single points on HSE06's structures. A charge's periodic images are removed by this study's own solution of Komsa and Pasquarello's model for layered dielectrics. A band edge is the bulk's in the same functional, lined up by the potential in its layer. Every functional's start, top and end were solved with a search for lower electronic states. This is one step at one site of one model, and another mechanism can be lower. The energies have no vibrations, tunnelling or temperature.", "known_errors": "Against 10 measured activation energies of H₂'s reaction with dangling bonds and of the H's loss, with zero-point terms, HSE06 was 0.35 eV off on average (16% of their size). That missed our marks, but beat predicting no change between like cases. The others' mean misses were: HISS 0.36 eV (17%), r²SCAN 0.39 eV (18%). At the Si and Ge of a channel, its barriers counted from H₂ in the gas were on average 0.33 eV too low (21%), and its energies to free an H atom 0.48 eV too high (18%). Some of the measured barriers count from H₂ dissolved in the oxide, which could move that first error by 0.1 eV (6%) either way. Those are all in Si, SiGe, SiC or SiO₂, and no other material's, passivant's or step's energy was checked. In 162 cases drawn at random, a wider search from another seed found a top over 0.1 eV lower in r²SCAN for 11, by up to 1.05 eV (65% of its barrier). In 124 cases, VASP's r²SCAN barrier on the same structures differed by 0.01 eV on average (0.9%). A site alone was relaxed once from the clean stack's structure, with no search for lower forms. ", "notes": ["In HSE06 and r²SCAN the end's H₂ is stretched, so it is bound to the site and not free."], "conventions": "The reaction energy is the end's less the start's. Each is this route's own local minimum, with the reactants or the products side by side, and their lowest form can lie well under it. Atoms keep their numbers in the clean stack, but for added ones and the site's own H, which follow those, and z runs across the layers. Each near atom is given in one periodic image, so a bond may cross the cell's edge. An IAO charge is an atom's charge in our DFT code's intrinsic atomic orbitals. This thin cell's gap is wider than the bulk's, so it can hold a carrier on atoms that it would leave in a thick layer.", "bonds_in_HSE06": {"broken": ["Si149–H248", "O205–H249"], "formed": ["H248–H249"]}, "barrier_eV": {"HSE06": 0.94, "HISS": 1.03, "r²SCAN": 0.85}, "reverse_barrier_eV": {"HSE06": 0.1, "HISS": 0.14, "r²SCAN": 0.06}, "reaction_energy_eV": {"HSE06": 0.84, "HISS": 0.89, "r²SCAN": 0.79}, "eV over the neutral dangling bond alone, H₂ in the gas and a hole at the valence edge of 4H-SiC": {"start": {"HSE06": -2.64, "HISS": -3.03, "r²SCAN": -2.14}, "top": {"HSE06": -1.7, "HISS": -1.99, "r²SCAN": -1.29}, "end": {"HSE06": -1.8, "HISS": -2.13, "r²SCAN": -1.35}}, "agreement_of_the_functionals": {"spread_of_the_barrier": "0.18 eV, or 19% of HSE06's barrier", "all_give_the_reaction_energy_one_sign": true}, "paths": {"HSE06": {"distance_along_it_angstrom": [0.0, 0.6, 1.08, 1.61, 2.15, 2.51, 2.91], "uncorrected_energy_eV": [0.0, 0.05, 0.06, 0.25, 0.97, 0.92, 0.88], "lengths_angstrom": {"Si149–H248": [1.48, 1.49, 1.5, 1.52, 1.78, 1.9, 1.97], "O205–H249": [1.01, 0.97, 0.97, 1.01, 1.54, 1.84, 2.14], "H248–H249": [2.39, 1.96, 1.73, 1.39, 0.85, 0.79, 0.78]}}, "r²SCAN": {"distance_along_it_angstrom": [0.0, 0.57, 1.07, 1.62, 2.16, 2.5, 2.81], "uncorrected_energy_eV": [0.0, 0.05, 0.06, 0.3, 0.88, 0.85, 0.83], "lengths_angstrom": {"Si149–H248": [1.48, 1.49, 1.5, 1.55, 1.81, 1.92, 1.98], "O205–H249": [1.01, 0.98, 0.98, 1.04, 1.6, 1.88, 2.11], "H248–H249": [2.38, 1.97, 1.72, 1.31, 0.84, 0.79, 0.78]}}}, "hydrogen's_vibrations_in_r²SCAN": {"moving_atoms_with_all_others_held": ["H248", "H249"], "harmonic_modes_per_cm": {"start": [792, 810, 838, 1360, 2188, 2856], "top": ["249i", 497, 764, 912, 1183, 2925], "end": [236, 416, 478, 602, 788, 3919]}, "zero_point_energy_to_add_eV": {"barrier": {"H": -0.159, "D": -0.112}, "reverse_barrier": {"H": -0.01, "D": -0.007}, "reaction_energy": {"H": -0.149, "D": -0.105}}}, "rates": {"about": "Estimates as (kT/h) exp(−barrier/kT), with any zero-point term above, and with no entropy or tunnelling. They are for atoms that already lie as at that end, so the supply of a reactant isn't in them. A barrier under 0.15 eV has none, nor has a path with no top between its ends, or an end that is held or that lies over a dip. The isotope ratio is from the harmonic partition functions of the modes above. An error of 0.1 eV is a factor of 18 at 125 °C, and of 6 at 400 °C.", "forward at 125 °C": {"log10_per_second": {"HSE06": 3.0, "HISS": 1.9, "r²SCAN": 4.2}, "spread_in_decades": 2.3, "rate_over_that_with_D_for_every_moving_H": 3.6}, "forward at 400 °C": {"log10_per_second": {"HSE06": 7.3, "HISS": 6.6, "r²SCAN": 8.0}, "spread_in_decades": 1.4, "rate_over_that_with_D_for_every_moving_H": 2.1}}, "electrons_in_HSE06": {"gap of 4H-SiC, eV": 3.13, "start": {"iao_charges": {"H248": -0.11, "H249": 0.4, "Si149": 0.93, "O205": -0.52}}, "top": {"iao_charges": {"H248": -0.07, "H249": 0.23, "Si149": 1.13, "O205": -0.61}, "localised orbitals over the valence edge of 4H-SiC": [{"eV": 2.95, "spin": "both", "filling": 0.0, "largest_shares": {"Si149": 0.2, "H249": 0.1, "H248": 0.09, "C156": 0.05}}]}, "end": {"iao_charges": {"H248": 0.08, "H249": 0.1, "Si149": 1.15, "O205": -0.66}, "localised orbitals over the valence edge of 4H-SiC": [{"eV": 2.99, "spin": "both", "filling": 0.0, "largest_shares": {"Si149": 0.22, "Si131": 0.06, "H249": 0.05, "Si117": 0.05}}]}}, "ends_in_HSE06": {"start": [{"atom": "H248", "bonds_angstrom": {"Si149": 1.483}}, {"atom": "H249", "bonds_angstrom": {"O205": 1.006}}, {"atom": "Si149", "bonds_angstrom": {"H248": 1.483, "C136": 1.818, "C156": 1.868, "C150": 1.912}, "bond_angles_degrees": [102.5, 106.7, 107.4, 110.3, 114.4, 114.8]}, {"atom": "O205", "bonds_angstrom": {"H249": 1.006, "C148": 1.546, "Si189": 1.812}, "bond_angles_degrees": [106.0, 108.9, 115.5]}], "end": [{"atom": "H248", "bonds_angstrom": {"H249": 0.778}}, {"atom": "H249", "bonds_angstrom": {"H248": 0.778}}, {"atom": "Si149", "bonds_angstrom": {"C136": 1.763, "C156": 1.829, "C150": 1.834}, "bond_angles_degrees": [107.2, 119.9, 122.8]}, {"atom": "O205", "bonds_angstrom": {"C148": 1.474, "Si189": 1.683}, "bond_angles_degrees": [116.4]}]}, "near_atoms_in_HSE06_angstrom": {"start": {"H249": [-1.11, 1.03, 0.13], "H248": [0.9, -0.21, -0.25], "O205": [-1.65, 0.18, 0.15], "Si149": [1.6, 0.28, -1.46], "C148": [-1.93, -0.27, -1.3], "O242": [-1.02, 2.61, -0.07], "Si129": [-0.95, 0.42, -2.85], "C136": [0.75, -0.28, -2.96], "O241": [1.07, -2.91, -0.08], "C150": [1.75, 2.18, -1.29], "Si189": [-3.12, 0.55, 1.15], "Si147": [-1.94, -2.19, -1.36], "Si145": [0.03, 3.01, -1.3], "O206": [3.5, 0.38, -0.02], "C156": [3.38, -0.27, -1.31], "Si181": [3.01, 1.96, 0.12], "C154": [1.73, -2.87, -1.39], "Si135": [0.79, -2.17, -2.89], "O210": [-3.04, -0.21, 2.51], "O216": [-3.05, 2.15, 1.33], "Si157": [-3.68, 0.43, -1.45], "Si185": [-2.64, 3.02, 0.01], "O197": [-4.19, 0.02, 0.09], "Si117": [1.69, 0.36, -4.45], "Si131": [2.62, 2.85, -2.88], "Si137": [4.35, 0.37, -2.84]}, "top, those over 0.1 Å from the start": {"H249": [0.0, 0.0, 0.0], "H248": [0.82, -0.2, -0.1], "O205": [-1.54, 0.1, 0.07], "Si149": [1.63, 0.37, -1.58], "O242": [-1.01, 2.74, -0.06], "Si189": [-2.87, 0.49, 1.09], "O210": [-2.81, -0.25, 2.48], "O197": [-4.09, 0.0, 0.13]}, "end, those over 0.1 Å from the start": {"H249": [0.52, -0.06, -0.04], "H248": [1.15, -0.5, 0.04], "Si149": [1.69, 0.39, -1.64], "O242": [-1.02, 2.74, -0.05], "Si189": [-2.93, 0.49, 1.08], "O210": [-2.9, -0.24, 2.47]}}, "other_routes_in_r²SCAN": ["Its top lies 0.01 eV over the given one's.", "Its top lies 0.17 eV over the given one's."], "run_times": ["r²SCAN relaxation in our DFT code (247 atoms): 31 s on 16 vCPUs (AMD EPYC).", "r²SCAN single point with a search for lower states in our DFT code, 5 runs (246 to 248 atoms): 78 to 312 s each on 16 vCPUs (AMD EPYC, Intel Xeon).", "sketches of the reaction's routes from a model of springs: 4 s on 2 vCPUs (AMD EPYC).", "searches for saddles and their ends with a learned potential, and not DFT (248 atoms): 27 s on one shared H100.", "r²SCAN single point in our DFT code, 4 runs (248 atoms): 43 to 88 s each on 16 vCPUs (AMD EPYC, Intel Xeon).", "r²SCAN relaxation of a reaction's end in our DFT code, 7 runs (246 to 248 atoms): 56 to 136 s each on 16 vCPUs (AMD EPYC, Intel Xeon).", "r²SCAN elastic band in our DFT code, 3 runs (248 atoms): 379 to 746 s each on 16 vCPUs (AMD EPYC, Intel Xeon).", "HSE06 relaxation in our DFT code (247 atoms): 183 s on 16 vCPUs (AMD EPYC).", "HSE06 single point with a search for lower states in our DFT code, 2 runs (246 to 247 atoms): 29 s each on one H200.", "HSE06 relaxation of a reaction's end in our DFT code, 2 runs (248 atoms): 14 to 15 s each on one H100.", "HSE06 elastic band in our DFT code (248 atoms): 2,794 s on 16 vCPUs (AMD EPYC).", "HSE06 single point with a search for lower states in our DFT code, 2 runs (248 atoms): 26 to 28 s each on one H100.", "HSE06 single point with a search for lower states in our DFT code (248 atoms): 883 s on 16 vCPUs (AMD EPYC).", "HSE06 relaxation of a reaction's end in our DFT code (246 atoms): 13 s on one H200.", "HISS single point with a search for lower states in our DFT code, 2 runs (248 atoms): 940 to 1,680 s each on 16 vCPUs (AMD EPYC, Intel Xeon).", "HISS single point with a search for lower states in our DFT code, 2 runs (246 to 247 atoms): 39 to 47 s each on one H200.", "HISS single point with a search for lower states in our DFT code (248 atoms): 45 s on one H100.", "r²SCAN displacements of hydrogen in our DFT code, 3 runs (248 atoms): 239 to 717 s each on 16 vCPUs (Intel Xeon)."]}